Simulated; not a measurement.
{"fragment": "SiCl4", "formula": "SiCl4", "covered_by": "C6H6*, 3 in the cell, or 1.8 a nm²", "abbreviations": {"C6H6": "benzene, C6H6"}, "face": "tetragonal MoSi₂(112)", "about": "Part of a network of reactions for the thermal atomic layer deposition of MoSi2 on itself. The slab was cut from the crystal at rev-vdW-DF2's lattice (a = 3.215, c = 7.867 Å), and is 8.3 Å thick, with its lowest 57% of atoms held and Si outermost. In rev-vdW-DF2 it had the lowest surface energy of 19 endings of 9 low-index faces that aren't polar, each in its smallest cell, at chemical potentials midway between those of the film's equilibria with its two neighbouring solids. In rev-vdW-DF2's tests of this slab with Cl, CO and an adatom, a finer k-mesh than the energies' moved an energy of adsorption by up to 0.02 eV (1.8%), a wider cell (where the site was the same) by 0.03 eV (2.3%), and more held layers by 0.09 eV (7.4%), where the percentages are of those energies' mean size. Its outer atoms shift off their symmetric places, in patterns that lie within 0.02 eV a cell of one another. The film is taken to be this form of the crystal, though it may grow in another, or be amorphous.", "method": "Plane-wave PAW DFT in our DFT code. rev-vdW-DF2 made the structures and vibrations, from starts that learned potentials proposed, and r²SCAN+rVV10, optB88-vdW and RPBE are single points on those structures. optB88-vdW is close kin to rev-vdW-DF2, so their agreement shows little. RPBE has no dispersion, so it binds large fragments too weakly, to the slab and to each other. A star marks what is adsorbed. Energies are electronic, with no zero-point energy unless they say so. PET-MAD ran with D3 dispersion. The slab is Mo32Si80, with its lowest 64 atoms held, in a cell of 1.65 nm² by 27.5 Å, with a dipole correction. Its k-mesh is 2×2 shifted for structures and 2×2 shifted for energies, which are extrapolated from a Gaussian smearing of 0.2 eV. Each energy had a search for lower electronic states. rev-vdW-DF2's also tested for a magnet, and the other methods have spin only where it found one. In a bond or a structure the slab's atoms are marked (s) and the layer's (l), and z is from the slab's highest atom under the layer alone. Atoms count as bonded within 1.22 times the sum of their covalent radii plus 0.1 Å, and hollows of different stacking aren't told apart. Wavenumbers are with the slab held still, so by the reduced mass the stretch of a bond to one of its atoms is too low, by up to about half where that atom is much the lighter. The layer is held still too, so the stretch of a heavy atom's bond to one of its light atoms can be several times too low. The layer's copies are spectators, and whatever the equation names is added to them. Every structure has that same count, which stay whole on the slab but are arranged anew, and its energy is taken against the layer alone, as its own search arranged it, which needn't be the lowest way. What is added can squeeze the spectators into the rest of a small cell, which can cost more than on a wide face at this coverage. Only a metal atom that is added, bare or in a complex, may bond to spectators, and not if one of its ligands is their like. Any other bond to one counts as another species, and so as another step. Whether such a layer would form, or last at a process's temperature, isn't tested here.", "the_layer_alone_in_rev-vdW-DF2": {"copies_by_their_bonds": {"C to 1 Si (×2)": 3}}, "known_errors": ["Against 9 binding energies of H, O and small molecules on Ru, Rh and Ir, derived from measurements, the mean absolute error was 0.33 eV (29% of the mean size) in rev-vdW-DF2, 0.49 (43%) in r²SCAN+rVV10, 0.33 (29%) in optB88-vdW and 0.29 (25%) in RPBE. In rev-vdW-DF2, all of them were too strong. RPBE's error is mostly that of NH₃ and two alkanes, which it binds too weakly or not at all. In rev-vdW-DF2, 7 differences between them of over 0.2 eV (0.61 on average) were 25% off, and 100% had the right sign. So rev-vdW-DF2 missed our pass mark (0.2 eV and 25%, with differences under 50% off and 85% right in sign). Trends between faces are barely tested. No measured case had a halogen, a precursor or a large ligand, or was on Mo or a compound.", "That check is of clean faces. Among spectators only two values were checked, water's binding among O on Ru and CO's barrier to burning among O on Rh (with 0.44 of a layer, against the measured 0.5), and the mean absolute error was 0.18 eV (20% of the mean size) in rev-vdW-DF2, 0.33 (37%) in r²SCAN+rVV10, 0.18 (21%) in optB88-vdW and 0.27 (30%) in RPBE. These are too few for a pass.", "A lower arrangement may exist. A fragment that is no step's reactant has seldom had such a start.", "Of 161 random states and tops on covered faces, a search twice as long from another seed found one lower by over 0.1 eV for 29 (18%), by 1.12 eV at most, and only a higher one for 25. It found one for 1 of the 2 that had none.", "In 14 random cases with no spin in the narrower cells, VASP's r²SCAN+rVV10 gave the saddles' heights over their two ends within 0.008 eV of this program's on average (1.0% of their mean size), and 0.04 eV at worst."], "search": "The learned potential PET-MAD relaxed 112 starts, and then 64 changes to the lowest. The starts brought the free molecule down onto the layer or into a hole in it, or took its poses from the clean face, so a lower form may lie behind a barrier. Some were set aside, as a spectator rose out of contact with the slab (25 starts). Another learned potential relaxed the lowest again. DFT relaxed 4 of the proposed structures.", "reaction": "SiCl4(g) → SiCl4*", "its_energy_eV": {"covered": {"rev-vdW-DF2": -0.55, "r²SCAN+rVV10": -0.55, "optB88-vdW": -0.72, "RPBE": 0.28, "range": "1.00 eV, 190% of their mean size (0.17 eV without RPBE)", "signs": "differ, but only by RPBE's"}, "clean": {"rev-vdW-DF2": -0.41, "r²SCAN+rVV10": -0.42, "optB88-vdW": -0.52, "RPBE": 0.23}}, "rise_from_the_clean_face_eV": {"rev-vdW-DF2": -0.14, "r²SCAN+rVV10": -0.13, "optB88-vdW": -0.2, "RPBE": 0.05, "range": "0.25 eV, 192% of their mean size (0.07 eV without RPBE)", "signs": "differ, but only by RPBE's"}, "in_rev-vdW-DF2": {"bonded": "it lies clear of the slab", "bonded_on_the_clean_face": "no bond to the slab", "bonds_to_the_slab_Å": "none, and the nearest contact is 3.67 Å", "own_bonds_Å": {"Cl1–Si2": 2.04, "Si2–Cl3": 2.03, "Si2–Cl4": 2.04, "Si2–Cl5": 2.04}, "bader_charge_e": -0.04, "bader_charges_e": {"Cl1": -0.73, "Si2": 2.86, "Cl3": -0.71, "Cl4": -0.73, "Cl5": -0.72}, "work_function_eV": {"the_layer_alone": 4.27, "with_it": 4.24}, "wavenumbers_cm-1": "15 21 27 36 37 42 139 141 204 207 207 393 575 578 592", "to_the_nearest_spectators_Å": ["Cl5–H(l) 2.86", "Cl5–H(l) 2.96", "Cl5–H(l) 4.29"], "structure_Å": "Cl1 0.00 0.00 2.62; Si2 1.64 0.46 3.74; Cl3 1.07 0.91 5.64; Cl4 2.60 2.07 2.92; Cl5 2.90 -1.14 3.77; H(l) 5.07 0.05 2.32; H(l) 1.69 -3.40 2.28; H(l) 5.79 -4.05 2.51"}, "notes": ["Some of the clean face's values are from a cell of another width."], "run_times": ["a search for a fragment's layers with the learned potential PET-MAD (172 atoms): 1,796 s on 16 vCPUs (AMD EPYC).", "anneals by molecular dynamics, and relaxations with a learned potential, and not DFT (148 atoms): 67 s on one shared H100.", "relaxations with a learned potential, and not DFT, 2 runs (148 to 153 atoms): 3 to 4 s each on one shared H100.", "rev-vdW-DF2 relaxation of a slab in our DFT code, 8 runs (148 to 153 atoms): 180 to 809 s each on 16 vCPUs (AMD EPYC, Intel Xeon).", "rev-vdW-DF2 single point on a slab in our DFT code, with a search for lower electronic states, 4 runs (148 to 153 atoms): 74 to 316 s each on 16 vCPUs (AMD EPYC, Intel Xeon).", "a search for a fragment's poses with the learned potential PET-MAD (117 atoms): 539 s on 16 vCPUs (Intel Xeon).", "a search for a fragment's poses among spectators with the learned potential PET-MAD (153 atoms): 866 s on 16 vCPUs (AMD EPYC).", "r²SCAN+rVV10 single point on a slab in our DFT code, with a search for lower electronic states, 2 runs (148 to 153 atoms): 122 to 193 s each on 16 vCPUs (AMD EPYC, Intel Xeon).", "optB88-vdW single point on a slab in our DFT code, with a search for lower electronic states, 2 runs (148 to 153 atoms): 43 to 69 s each on 16 vCPUs (AMD EPYC, Intel Xeon).", "RPBE single point on a slab in our DFT code, with a search for lower electronic states, 2 runs (148 to 153 atoms): 35 to 79 s each on 16 vCPUs (AMD EPYC, Intel Xeon).", "rev-vdW-DF2 force constants of an adsorbate by finite differences in our DFT code (153 atoms): 3,000 s on 16 vCPUs (Intel Xeon)."]}